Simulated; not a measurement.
{"property": "binding of a point defect to a dislocation", "host": "C", "host_structure": "diamond-cubic", "dislocation": "perfect 60° dislocation", "burgers_vector": "1/2⟨110⟩, 2.52 Å long", "line": "⟨110⟩", "glide_plane": "{111}", "form": "glide set, with a 5/7 ring and its core atoms paired along the line (rings as seen along the line)", "defect": "interstitial C", "series": ["Interstitials at the perfect 60° dislocation (glide set) in diamond, by defect", "Interstitial C at the dislocations of diamond, by dislocation", "Interstitial C at the perfect 60° dislocation (glide set) in diamond-cubic elements, by host"], "definition": "The defect's energy in the perfect crystal less that at its best place found at the core, each over the same cell without it, so that a positive value means attraction. The defect is defined by the atoms added and removed, and may take any shape. The main value has the Fermi level at the middle of each method's own gap, and on each side the charge that HSE06 makes stable there, among those found. The cores' own bands keep their filling.", "cell": "A periodic cell of 576 atoms, 10.1 Å long along the line, has two straight dislocations of opposite sign. Each lies 12 Å from the nearest other, and the cell was strained to cancel its mean stress, except along the line. They were begun undissociated, and the cell is too small for widely split partials. One dislocation takes the defect.", "method": "Plane-wave PAW DFT in our DFT code, at 0 K, with no vibrations or spin–orbit coupling. Every run has a cutoff of 330 eV (the middle of its fade, and below the program's default for many elements) and Gaussian smearing of 0.01 eV. r²SCAN relaxed the structures, at its own lattice. The values in HSE06 and a dielectric-dependent r²SCAN hybrid (17.3% exact exchange, which is 1/ε∞ in r²SCAN) are single points on those. Each supercell's energy follows our DFT code's search for lower electronic states, magnetic ones included. The reference is a perfect supercell of 576 atoms with the same length along the line. Forces are under 0.02 eV/Å, at the k-point (¼, ¼, ¼). Charged cells have Kumagai and Oba's correction, with r²SCAN's static permittivity (a mean of 5.8), and the two cells are aligned by the potential at the atoms farthest from the cores. A charge counts only where our own test finds its carriers bound to the defect, and not spread through the cell or along a core. A carrier that only a hybrid's own relaxation would trap is missed.", "search": "At the core the learned potential PET-MAD made 96 relaxations, from unlike hollows and other places and from random leaps. At each charge of the main search another learned potential relaxed 76 starts. DFT relaxed 8 structures: the lowest of those, and at other charges its own lowest. The perfect crystal was searched likewise, with 5 in DFT.", "known_errors": "This kind of calculation missed its small check against measurements. In Si, r²SCAN binds neutral O 44% and neutral B 90% more strongly than measured, and neutral Au 53% more weakly, though measurements average over sites. A weaker check of sites, mostly against images of nitride alloys, passed with 9 of 10: in eight cases in GaN, AlN and diamond (four from one experiment) r²SCAN puts the solute on the observed side of the core, as its size alone would, and in GaN it picks the dislocation that gathers more Al, but not the one that gathers more Mg. Binding energies in other hosts, and the charge levels, are unchecked. In 15 repeats, a cell with 1.8 times the atoms changed r²SCAN's binding by 0.025 eV (3%) on average, and by up to 0.08 eV (20%) for a charged dopant in GaAs. In 5, a longer line changed it by 0.016 eV (1%) on average. In 29 random cases, two searches from different seeds, one twice as wide and neither with exchanges of atoms, gave main values within 0.05 eV in 25. For a vacancy and an interstitial in SiC they differed by 0.6 and 0.7 eV (19 and 66%). In 6 cases the energy at some charge differed by over 0.1 eV, so the other charges and the levels are less sure. On 67 bindings in 14 semiconductors, r²SCAN in VASP differed by 0.024 eV (2%) on average, and at most by 0.18 eV (43%), for Cu in InP. That leaves out five in which VASP ended in another spin state, and those in which it gave no value. In 58 tests of r²SCAN, PBEsol and RPBE on small cells, these settings gave forces within 0.5% of those at 600 eV with the default cores.", "charge": {"at_the_core": 0, "in_the_perfect_crystal": 0}, "binding_energy_eV": {"r²SCAN": 8.15, "HSE06": 8.14, "dielectric-dependent r²SCAN hybrid": 8.3}, "agreement": "All find attraction. They span 0.16 eV, or 2% of their mean size.", "by_charge": {"+2": {"r²SCAN at the core": "not calculated", "r²SCAN in the perfect crystal": "leaves holes in a band"}, "+1": {"r²SCAN at the core": "a central C with 3 C at 1.38–1.46 Å, 1.0 μB", "r²SCAN in the perfect crystal": "4 C at 0.64–1.72 Å from the defect's middle, 1.0 μB", "binding_eV": {"r²SCAN": 7.94, "HSE06": 7.89}}, "0": {"r²SCAN at the core": "a central C with 3 C at 1.39–1.48 Å, 0.0 μB", "r²SCAN in the perfect crystal": "2 C at 0.65 Å from the defect's middle, 0.0 μB", "binding_eV": {"r²SCAN": 8.15, "HSE06": 8.14}}, "−1": {"r²SCAN at the core": "a central C with 3 C at 1.39–1.48 Å, 1.0 μB", "r²SCAN in the perfect crystal": "4 C at 0.64–1.72 Å from the defect's middle, 1.0 μB", "binding_eV": {"r²SCAN": 9.29, "HSE06": 9.29}}, "−2": {"r²SCAN at the core": "a central C with 3 C at 1.39–1.48 Å, 0.0 μB", "r²SCAN in the perfect crystal": "3 C at 0.64–1.72 Å from the defect's middle, 0.0 μB, and metastable, as freeing carriers to a band gains 0.33 eV"}}, "charge_levels": {"about": "Transitions between the charges that count, in eV above the perfect crystal's valence edge, so with no shallow, hydrogen-like ones. HSE06 has only the charges that r²SCAN makes stable in or near its gap, at the core or in the crystal. The core's are given only within the window in which the clean core stays neutral, as judged by the clean array's bands and by opening a bond to trap two carriers. Here it's narrowed by a deeper trap, which separate runs found by relaxing a guest's charged form without the guest.", "r²SCAN": {"crystal's_gap": 4.38, "in_the_perfect_crystal": {"+1/0": 0.61, "0/−1": 3.69}, "window": [0.06, 3.38], "at_the_core": {"+1/0": 0.4, "0/−1": 2.55}, "binding_eV_with_the_Fermi_level_at_the_window's_ends": [7.94, 8.98]}, "HSE06": {"crystal's_gap": 5.29, "in_the_perfect_crystal": {"+1/0": 1.13, "0/−1": 4.22}, "window": [0.05, 4.2], "at_the_core": {"+1/0": 0.88, "0/−1": 3.07, "−1/−2": 4.12}, "binding_eV_with_the_Fermi_level_at_the_window's_ends": [7.89, 9.35]}}, "by_place": {"about": "r²SCAN's binding at each unlike place that it relaxed, with the charge 0 there and in the perfect crystal.", "columns": ["x from the core's middle (Å)", "y", "the clean site's volume (% over the crystal's)", "nearest atoms", "binding (eV)"], "rows": [[0.1, -0.7, 8.4, "a central C with 3 C at 1.39–1.48 Å", 8.15], [-1.2, 1.1, 2.5, "a central C with 4 C at 1.47–1.53 Å", 7.96]]}, "structures_in_r²SCAN": {"about": "Of the main states. Atoms are given in Å from the middle of the defect, with z along the line, and at the core y normal to {111}. The crystal's nearest neighbours are 1.54 Å apart. An interstitial's clean site is the six nearest atoms of the clean cell.", "clean_core": {"period_ang": 5.03, "in_5.03_ang_of_line": {"rings_of_3_4_5_or_7_atoms": {"5": 5, "7": 6}, "atoms_without_their_four_usual_neighbours": {}}, "shortest_and_longest_bonds_ang": {"C–C": [1.45, 1.84]}, "least_and_greatest_bond_angle_deg": [93, 139]}, "at_the_core": {"ang_from_the_core's_middle": 0.7, "side": "away from the extra half-plane (stretched)", "clean_site's_Voronoi_volume_percent_over_the_crystal's": 8.4, "electron's_potential_energy_at_the_clean_site_over_the_far_atoms'_eV": -0.14, "nearest_atoms": "a central C with 3 C at 1.39–1.48 Å", "host_atoms_that_moved_over_0.3_bonds": 1, "moment_added_to_the_cell_muB": 0.0, "atoms": ["C 0.07 -0.21 0.07", "C -0.35 1.14 -0.36", "C -1.00 -1.10 0.15", "C 1.43 -0.36 0.39", "C 0.98 1.68 -0.74", "C -0.59 1.72 1.04", "C 1.70 1.14 0.48", "C -1.70 -0.60 -1.15", "C -1.66 -0.56 1.41", "C -1.77 0.97 -1.11", "C 1.94 -1.04 -0.89", "C 1.18 -0.47 -2.12", "C -1.88 1.02 1.32", "C 0.90 1.69 1.70", "C -0.76 -1.02 -2.31", "C 1.41 1.06 -2.08", "C 1.90 -1.04 1.66", "C -0.67 -2.64 0.22"]}, "in_the_perfect_crystal": {"nearest_atoms": "2 C at 0.65 Å from the defect's middle", "host_atoms_that_moved_over_0.3_bonds": 1, "moment_added_to_the_cell_muB": 0.0, "relaxation_volume_from_the_cell's_pressure_ang3": 10.9, "atoms": ["C -0.27 -0.38 -0.45", "C 0.27 0.38 0.45", "C -0.85 0.44 -1.44", "C -0.70 0.65 1.44", "C -0.07 -1.73 -0.13", "C 1.61 0.64 0.13", "C 2.16 0.01 -1.21", "C 0.71 -2.04 1.22", "C -2.14 0.02 1.25", "C -0.73 2.01 -1.24", "C -0.03 -0.02 -2.61", "C 0.01 0.04 2.61", "C -1.51 -2.15 -0.04", "C 1.52 2.14 0.04", "C 0.72 -2.15 -1.33", "C 2.27 0.04 1.33", "C -2.27 -0.02 -1.34", "C -0.73 2.15 1.34"]}}, "run_times": ["r²SCAN relaxation of the host alone in the dipole's cell, with a search for lower electronic states, in our DFT code (576 atoms): 324 s on 8 vCPUs (AMD EPYC).", "a search of a defect's sites and shapes, with the learned potential PET-MAD, 2 runs (576 atoms): 560 to 1,269 s each on 16 vCPUs (AMD EPYC).", "r²SCAN relaxation of the defect in the dipole's cell, with a search for lower electronic states, in our DFT code, 8 runs (577 atoms): 16 to 51 s each on one H100.", "relaxations with a learned potential, and not DFT, 10 runs (577 atoms): 12 to 34 s each on one shared H100.", "HSE06 single point of the defect in the dipole's cell, with a search for lower electronic states, in our DFT code, 4 runs (577 atoms): 23 to 27 s each on one H100.", "HSE06 single point of the host alone in the dipole's cell, with a search for lower electronic states, in our DFT code (576 atoms): 25 s on one H200.", "r²SCAN relaxation of carriers that the clean core traps, in the dipole's cell, with a search for lower electronic states, in our DFT code, 2 runs (576 atoms): 323 to 1,879 s each on 8 vCPUs (AMD EPYC).", "dielectric-dependent r²SCAN hybrid single point of the defect in the dipole's cell, with a search for lower electronic states, in our DFT code (577 atoms): 26 s on one H100.", "dielectric-dependent r²SCAN hybrid single point of the host alone in the dipole's cell, with a search for lower electronic states, in our DFT code (576 atoms): 32 s on one H200.", "r²SCAN relaxation of the host alone in the perfect supercell, with a search for lower electronic states, in our DFT code (576 atoms): 261 s on 8 vCPUs (AMD EPYC).", "r²SCAN relaxation of the defect in the perfect supercell, with a search for lower electronic states, in our DFT code, 5 runs (577 atoms): 15 to 47 s each on one H100.", "HSE06 single point of the defect in the perfect supercell, with a search for lower electronic states, in our DFT code, 4 runs (577 atoms): 22 to 43 s each on one H100.", "HSE06 single point of the host alone in the perfect supercell, with a search for lower electronic states, in our DFT code (576 atoms): 25 s on one H200.", "dielectric-dependent r²SCAN hybrid single point of the defect in the perfect supercell, with a search for lower electronic states, in our DFT code (577 atoms): 27 s on one H100.", "dielectric-dependent r²SCAN hybrid single point of the host alone in the perfect supercell, with a search for lower electronic states, in our DFT code (576 atoms): 42 s on one H200."]}